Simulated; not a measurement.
{"formula": "Mo2MnSnN", "space_group": "P4/mmm", "property": "magnetocrystalline anisotropy and orbital moments", "method": {"name": "r²SCAN with spin–orbit coupling, in the projected form, by second variation, summed by tetrahedra", "program": "dft", "known_error": "On 20 ferromagnetic metals in our tests, given their measured structures and orders, it had the measured easy direction for 16 and the anisotropy constant within a factor of two for 10, but another order can reverse its sign. r²SCAN has no unique form for spins that can tilt. On 60 random magnets with small cells, in the DFT code but with smearing, older PAW data and coarser k-meshes, the spin–orbit part in its multicollinear form, which we trust less, differed from the projected form's by a median of 21%, and had the other sign for 6. In the projected form, second variation came within 10% of self-consistent runs for 56 of the 58 of those that had both."}, "notes": ["The anisotropy is for 0 K, and includes the dipolar energy. We haven't tested the orbital moments against measurements.", "The remaining notes are on the crystal's structure and ground state.", "r²SCAN can give a metal moments that are too large, or that the real one lacks, and can choose the wrong order."], "values": {"anisotropy_constant_MJ_per_m3": -2.18, "anisotropy_energy_meV_per_magnetic_atom": -0.96, "easy_plane_at_right_angles_to": "c", "direction_is_clear_of_the_k_point_error": true, "field_that_turns_it_out_of_the_plane_T": 18, "spin_magnetisation_T": 0.31, "orbital_moments_μB": {"spins along c": {"Mo": 0.005, "Mn": 0.029, "Sn": 0.001}, "spins along a": {"Mo": 0.017, "Mn": 0.033, "Sn": 0.002}}}, "structure": {"cell": {"a": 4.208, "c": 3.961}, "sites": [["Mo", "2e", 0, 0.5, 0.5], ["Mn", "1a", 0, 0, 0], ["Sn", "1c", 0.5, 0.5, 0], ["N", "1b", 0, 0, 0.5]], "relaxed_in": "r²SCAN", "starting_structure": "a calculated one from the Alexandria database"}, "ground_state": {"method": "r²SCAN", "program": "dft", "energy_above_hull_meV_per_atom": 128, "magnetic_order": "ferromagnetic"}, "notes_on_the_results": {"notes": ["Spin–orbit coupling is added to the collinear state by second variation. In r²SCAN the spin moments within atomic spheres are Mo −0.38, Mn 2.87, Sn −0.05, N −0.06 μB. The magnetic atoms are taken to be those of Mn.", "The spins lie in the plane at right angles to c. Along c they cost 0.96 meV per magnetic atom more, so K = −2.18 MJ/m³, to within about 0.13 from the k-points and how they are summed.", "In meV per magnetic atom, the energy along a less that along c is made of −0.86 from spin–orbit coupling in second variation with smearing, −0.09 from removing the smearing and −0.01 from the dipolar fields between the atoms (without a sample's shape). Half the change in each element's spin–orbit energy is Mo −0.56, Mn −0.19, Sn −0.07, N +0.00. That splits what two elements cause together equally between them, and would add up to the first part if second order were exact.", "Orbital moments are means over a site's atoms, projected on orthogonalised (Löwdin) atomic orbitals, in second variation, and positive where parallel to the atom's spin.", "As a magnet it has no easy axis, and so no magnetic hardness.", "The dipolar part is summed over the spin density of the run without spin–orbit coupling. It leaves out each atom's field on itself, taking an atom to be all the points that lie nearest to it. With touching spheres as the atoms, it would be −0.03 meV per magnetic atom, in place of −0.01.", "In its projected form, r²SCAN sees the spin density only along the direction that is being tested, so a tilt of the spins away from that direction has no exchange field.", "The finest k-mesh has 5,488 points. The directions' energies are summed on it by tetrahedra, which have no smearing but converge more slowly with the k-mesh. The density, the spin and orbital moments and the elements' shares have a Gaussian smearing of 0.1 eV. The PAW data and the cutoff, of 561 eV, are the defaults of the DFT code."]}, "run_times": {"this_property": ["r²SCAN single point (5 atoms, 686 k-points, spin-polarised): 11 s on 4 vCPUs (Intel Xeon).", "NumPy and SciPy, dipolar sum over the spin density: 2 s on 4 vCPUs (Intel Xeon).", "r²SCAN single point with force-theorem magnetic anisotropy, continued from the converged state (5 atoms, 686 k-points, 5,488-point k-mesh for the non-self-consistent bands, spin-polarised): 65 s on 4 vCPUs (Intel Xeon).", "Together these used 5.2 vCPU-minutes."]}}